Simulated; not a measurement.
{"formula": "CaLaSn2", "space_group": "Amm2", "property": "relaxed structure and formation energy", "method": {"name": "r²SCAN", "program": "dft", "known_error": "On alloys and other crystals with few anions or none in our tests, it missed measured formation enthalpies by 0.05 eV per atom and volumes by 1.5% on average. Its competing phases and elements may have used one too. Put on one zero, their energies agreed within 0.13 meV per atom in nine of ten, but about one magnetic run in fifty ended in another state."}, "notes": ["A learned potential took the relaxation's first steps, and DFT finished it. No distortion of lower symmetry was looked for, except any that an order of spins or orbitals brings, so the crystal may be unstable against one.", "The values with spin–orbit coupling rest on a further run, with no atom moved. All the others leave it out.", "The hull is built from a list of measured and predicted phases of these elements, in the same method. Most of those were relaxed by a learned potential and then loosely by DFT, which in a few left the potential's cell as it was.", "The states at the Fermi level are averaged over about 0.1 eV.", "A label such as Sn1 counts that element's sites, in the structure's order.", "The formation energy is relative to fcc Ca, double hcp La and grey Sn.", "Our list of phases has no other structure of this formula, so none was compared.", "r²SCAN puts grey tin, the reference for Sn, about 0.1 eV per atom too far below white tin, the metal (against the real difference in Mehl et al., arXiv:2010.07168). So a metal's formation energy can be about 0.1 eV too high for each Sn atom, as our fit to measured intermetallics also finds, with a wide scatter. That changes its energy above the hull only where elemental Sn is a competing phase."], "values": {"formation_energy_eV_per_atom": -0.824, "energy_above_hull_meV_per_atom": 32, "cohesive_energy_eV_per_atom": 3.96, "band_gap_eV": 0.0, "states_at_fermi_level_per_eV_per_atom": 0.65, "unenhanced_sommerfeld_coefficient_mJ_per_K2_per_mol_of_atoms": 1.54, "density_g_per_cm3": 5.53, "volume_Å3_per_atom": 31.25, "magnetic_order": "none", "formation_energy_with_spin_orbit_eV_per_atom": -0.827, "band_gap_with_spin_orbit_eV": 0.0, "states_at_fermi_level_with_spin_orbit_per_eV_per_atom": 0.66, "dimensions_of_bonding": 3, "is_polar": true, "nearest_neighbours_Å": {"Sn–Sn": 2.98, "La–Sn": 3.28, "Ca–Sn": 3.31}, "neighbours": {"Ca": "7 Sn (5 at 3.31 and 2 at 3.54 Å) and 2 La at 3.87 Å", "La": "7 Sn (1 at 3.28, 4 at 3.32 and 2 at 3.56 Å) and 2 Ca at 3.87 Å", "Sn1": "2 Sn at 2.98 Å (95° apart), 3 Ca (1 at 3.31 and 2 at 3.54 Å) and 4 La at 3.32 Å", "Sn2": "2 Sn at 2.98 Å (95° apart), 3 La (1 at 3.28 and 2 at 3.56 Å) and 4 Ca at 3.31 Å"}, "lowest_mixture_of_other_formulas": [{"formula": "Ca3La2Sn4", "space_group": "P2_1/c", "share_of_atoms": 0.562, "formation_energy_eV_per_atom": -0.892, "structure_is_by_analogy": true}, {"formula": "La2Sn3", "space_group": "P-1", "share_of_atoms": 0.312, "formation_energy_eV_per_atom": -0.837, "structure_is_from": "the Materials Project"}, {"formula": "CaSn", "space_group": "Cmcm", "share_of_atoms": 0.125, "formation_energy_eV_per_atom": -0.75, "structure_is_from": "the Materials Project"}], "energy_above_that_mixture_meV_per_atom": 32}, "structure": {"cell": {"a": 4.389, "b": 4.831, "c": 11.79}, "sites": [["Ca", "2a", 0, 0, 0], ["La", "2b", 0.5, 0, 0.2705], ["Sn", "2a", 0, 0, 0.7196], ["Sn", "2b", 0.5, 0, 0.5488]], "relaxed_in": "r²SCAN", "before_relaxation": {"source": "a calculated one from the Alexandria database", "space_group": "Amm2", "cell": {"a": 4.395, "b": 4.824, "c": 11.814}, "sites": [["Ca", "2a", 0, 0, 0], ["La", "2b", 0.5, 0, 0.2708], ["Sn", "2a", 0, 0, 0.7207], ["Sn", "2b", 0.5, 0, 0.5481]]}}, "notes_on_the_results": {"notes": ["The relaxed crystal is itself among the listed phases, one from Alexandria.", "No lower state came from starting with parallel or opposed spins. The first, coarse run had moments, which died in the relaxation."]}, "run_times": {"relaxation_and_ground_state": ["The learned potential PET-MAD, first guess at the structure, which DFT may not use (4 atoms): 13 s on 4 vCPUs (AMD EPYC).", "r²SCAN single point, 8 runs: from 10 s (4 atoms, 256 k-points, light settings) to 37 s (8 atoms, 128 k-points, spin-polarised, light settings) on 4 vCPUs (AMD EPYC), summing to 3.2 min.", "r²SCAN relaxation, 3 runs (4 atoms): from 18 s (336 k-points, spin-polarised, 5 steps) to 24 s (1,760 k-points, 4 steps) on 16 vCPUs (AMD EPYC), summing to 64 s.", "r²SCAN single point with band energies (4 atoms, 420 k-points, bands at 268 k-points): 27 s on 4 vCPUs (AMD EPYC).", "r²SCAN single point with density of states (4 atoms, 1,404 k-points): 16 s on 16 vCPUs (AMD EPYC).", "r²SCAN+SOC single point with density of states (4 atoms, 1,404 k-points): 42 s on 16 vCPUs (AMD EPYC).", "Together these used 48 vCPU-minutes."]}}